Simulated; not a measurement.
{"property": "core-level binding energies and their shifts (XPS)", "surface": "bare GaN(10-10)", "species": "Hhfac (hexafluoroacetylacetone (enol)), adsorbed whole. 1 of its C is bonded to 1 N of the surface; 1 of its O is bonded to 1 Ga of the surface; 1 of its C is bonded to 1 Ga of the surface. It donates 1 hydrogen bond. Within the adsorbate 1 O–H bond opened and 1 O–H bond formed.", "structure_from": "r²SCAN+rVV10 in our DFT code relaxed it, after a search with a learned potential. It's the lowest structure found in which the adsorbate stays whole, but the search also met a lower product of a reaction. In that functional it lies at -2.80 eV from the clean slab and the free adsorbate.", "series": ["Core levels after adsorption of Hhfac on the bare nonpolar faces of hexagonal semiconductors, changing the compound"], "slab": "The slab was cut from the bulk crystal, with 4 bilayers and a bare, relaxed back. The lowest 2 are held. Here its cell has 48 Ga, 48 N, 2 O, 5 C, 6 F and 2 H in all, on 0.99 nm², which makes 1.01 of the added species per nm².", "definition": "A binding energy is the energy that takes one electron out of that atom's core shell, with the other electrons relaxed and the nuclei held, as in the main line of an X-ray photoelectron spectrum (XPS). It counts from the clean face's vacuum level, with the substrate's own lines held where they are on the clean face, as spectra are aligned in practice. A measured spectrum counts from the sample's Fermi level, and so lies several eV lower, so it's the distances between the lines here, the substrate's included, that compare with one. A shift is this line less the other, so that a positive one is a higher binding energy. Its initial-state part is the change in the depth of the shell's Kohn–Sham level without a hole, and its final-state part is the rest, which is negative where the hole is better screened. Satellites, multiplets and vibrations are left out.", "method": "Plane-wave PAW DFT in VASP 6.6.1, in r²SCAN, HSE06 and PBEsol, all on that one structure, with a cutoff of 450 eV, real-space projectors, Gaussian smearing of 0.05 eV, the Γ point, and the Coulomb kernel cut off across the vacuum. The PAW files are Ga_d, N_GW, O, C, F and H. Each energy is the difference of two self-consistent total energies, with and without the hole (ΔSCF). The hole is spherical and has no spin, and the rest of the core is frozen. The runs have no spin. The electron leaves the slab. Our own classical correction turns the thin slab, with a hole in every cell, into a thick solid with one hole. It treats the hole as a charge in a layered dielectric (after Komsa and Pasquarello, Phys. Rev. Lett. 110, 095505, 2013), whose permittivity is the slab's own answer to a field in r²SCAN. With a hole the bands' fillings are held, with few or no empty bands, so VASP's warnings of too few bands and of their order are expected. The energy is minimised until a step gains under 3 meV, or for at most 16 steps (twice, if those still gain over 30), in PBEsol from the ground state's orbitals, and then in each other functional from the last one's. That aims at the state which grows out of the ground state, though where the hole pulls an empty level down, electrons can drift into it. Charges are Bader's, from critic2, and count the hole's own. They're only a rough guide to a shift, since a hole makes its atom's basin swell, and the border between two atoms of one element moves easily. So a species' gain of Bader electrons overstates what the hole draws from the slab, most of all where its atom is bonded to the surface. A bond here is a distance within about 0.4 Å of the sum of two covalent radii.", "scale": "The calculation gives only differences, so each functional is made to match one measured line of each element, which no shift depends on: O 1s at 539.9 eV in H2O gas (as given by Ozaki et al., 2016); C 1s at 290.84 eV in CH4 gas (as given by Wang and Chong, 2025); F 1s at 694.31 eV in HF gas (as given by Beach, 1985); Ga 2p3/2 at 1116.4 eV from the Fermi level in gallium (as given by the X-Ray Data Booklet), with HSE06 made to match r²SCAN on GaMe3 gas instead; N 1s at 405.52 eV in NH3 gas (as given by Jana and Herbert, 2023). ", "known_errors": "Our lab check was on OH, water and small molecules on oxides, half of them on TiO₂. r²SCAN missed 14 measured shifts between two lines of one element in one sample by 0.30 eV on average, or 11% of their mean size (HSE06 by 0.31 eV and PBEsol by 0.29 eV), and by 1.1 at most, and had the right sign in 14 of the 14 of 0.2 eV or more. It missed 4 distances between lines of unlike elements by 0.34 eV on average, or 0.16% (HSE06 by 0.26 eV and PBEsol by 0.53 eV), and by 0.5 at most. That met our own marks. It had no case like this one, with such a species on this sort of substrate, so these values' errors may be larger. The scale of Ga is set in a metallic crystal, and carries over to other materials less well. On such scales r²SCAN's binding energies of gases were off from measurements by -0.1 to +0.1 eV for Sn, -1.2 to -0.3 eV for Ti, -1.1 to -0.3 eV for Cr, +0.3 to +0.4 eV for Fe and +0.2 to +0.9 eV for Co (at most 0.3%), and no other element was tested. A distance between such a line and another element's has that error too, and shifts between like compounds should be surer. On the molecules by which we chose the PAW files, r²SCAN's shifts differed on average from those of all-electron PySCF, whose whole core relaxes, by 0.03 eV for O (2%; 8 molecules; 0.05 eV in the final-state part alone), 0.05 eV for C (1%; 10 molecules; 0.03 eV in the final-state part alone), 0.03 eV for F (3%; 8 molecules; 0.01 eV in the final-state part alone), 0.04 eV for Ga (2%; 4 molecules; 0.29 eV in the final-state part alone) and 0.04 eV for N (1%; 8 molecules; 0.02 eV in the final-state part alone). In tests on a few insulators and semiconductors, a line moved by 0.03 eV on average and 0.16 at most with the holes twice as far apart, at the same coverage (21 holes, in PBEsol); by 0.03 eV on average and 0.10 at most with a thicker slab (9 holes, in PBEsol); by 0.01 eV on average and 0.08 at most with a finer k-mesh (15 holes, in PBEsol); by 0.03 eV on average and 0.13 at most with a cutoff of 600 eV and exact projectors (9 holes, in r²SCAN). Between our thin slabs of one compound, the distance of the substrate's own lines from each other varies by up to about 0.4 eV (0.7 in SrTiO₃). No shift of a surface species from a free molecule was checked against measurements, and such a one also has the error of the face's vacuum level. The lines are for this coverage, and include the field of the species in the other cells. In three PBEsol tests outside metals, a quarter of the coverage moved a line by 0.14 to 0.37 eV, or 14 to 27% of the species' change to the vacuum level. A line also depends on its structure: bonds 0.02 Å shorter moved one molecule's Hf 4f by 0.22 eV.", "substrate": {"about": "Its own lines are of a hole on one atom near the clean slab's middle, which is only 5 Å under its outermost atoms, moved by their initial-state shifts to the mean of that element's atoms there.", "binding_energy_eV": {"Ga 2p3/2": {"r²SCAN": 1121.56, "HSE06": 1121.52, "PBEsol": 1121.49}, "N 1s": {"r²SCAN": 401.79, "HSE06": 401.79, "PBEsol": 402.08}}, "electronic_permittivity_in_the_slab's_middle_in_r²SCAN": 5.9, "change_of_the_vacuum_level_from_the_clean_face's_in_r²SCAN_eV": 0.58}, "lines": [{"line": "O 1s", "atom": "O1", "which_is": "O in Hhfac, bonded to C, and to Ga of the surface", "atoms_like_it_with_itself": 1, "bond_lengths_ang": {"C": [1.26], "surface Ga": [1.96]}, "height_over_the_clean_face's_outermost_heavy_atom_ang": 1.8, "binding_energy_eV": {"r²SCAN": 537.17, "HSE06": 537.12, "PBEsol": 537.18}, "shifts": [{"from": "free Hhfac's O bonded to C", "eV": {"r²SCAN": -1.74, "HSE06": -1.79, "PBEsol": -1.76}, "initial-state_part_in_r²SCAN_eV": -0.14, "final-state_part_in_r²SCAN_eV": -1.6}], "in_r²SCAN": {"bader_charge_without_and_with_the_hole_e": [-1.21, -0.72], "species'_gain_of_bader_electrons_with_the_hole": 0.31, "correction_for_the_hole's_images_already_included_eV": 3.43}}, {"line": "C 1s", "atom": "C2", "which_is": "C in Hhfac, bonded to O and 2 C, and to N of the surface", "atoms_like_it_with_itself": 1, "bond_lengths_ang": {"O": [1.37], "C": [1.55, 1.57], "surface N": [1.53]}, "height_over_the_clean_face's_outermost_heavy_atom_ang": 1.6, "binding_energy_eV": {"r²SCAN": 292.84, "HSE06": 292.96, "PBEsol": 292.83}, "shifts": [{"from": "free Hhfac's C bonded to O and 2 C (the one at 294.33 eV in r²SCAN, 1.31, 1.36 and 1.52 Å from its heavy neighbours)", "eV": {"r²SCAN": -1.49, "HSE06": -1.52, "PBEsol": -1.44}, "initial-state_part_in_r²SCAN_eV": 0.04, "final-state_part_in_r²SCAN_eV": -1.53}], "in_r²SCAN": {"bader_charge_without_and_with_the_hole_e": [0.98, -0.09], "species'_gain_of_bader_electrons_with_the_hole": 0.63, "correction_for_the_hole's_images_already_included_eV": 3.45}}, {"line": "F 1s", "atom": "F3", "which_is": "F in Hhfac, bonded to C", "atoms_like_it_with_itself": 6, "bond_lengths_ang": {"C": [1.34]}, "height_over_the_clean_face's_outermost_heavy_atom_ang": 3.4, "binding_energy_eV": {"r²SCAN": 692.76, "HSE06": 692.8, "PBEsol": 692.72}, "shifts": [{"from": "free Hhfac's F bonded to C (the mean of 6 such atoms, at 694.49 eV in r²SCAN, which lie from 694.41 to 694.63)", "eV": {"r²SCAN": -1.73, "HSE06": -1.73, "PBEsol": -1.73}, "initial-state_part_in_r²SCAN_eV": -0.58, "final-state_part_in_r²SCAN_eV": -1.15}], "in_r²SCAN": {"bader_charge_without_and_with_the_hole_e": [-0.66, 0.07], "species'_gain_of_bader_electrons_with_the_hole": 0.2, "range_of_the_like_atoms'_initial-state_shifts_from_this_one_eV": [-0.11, 0.46], "correction_for_the_hole's_images_already_included_eV": 3.83}}, {"line": "C 1s", "atom": "C4", "which_is": "C in Hhfac, bonded to H and 2 C, and to Ga of the surface", "atoms_like_it_with_itself": 1, "bond_lengths_ang": {"H": [1.09], "C": [1.41, 1.57], "surface Ga": [2.13]}, "height_over_the_clean_face's_outermost_heavy_atom_ang": 2.0, "binding_energy_eV": {"r²SCAN": 289.63, "HSE06": 289.67, "PBEsol": 289.73}, "shifts": [{"from": "free Hhfac's C bonded to H and 2 C", "eV": {"r²SCAN": -2.16, "HSE06": -2.16, "PBEsol": -2.08}, "initial-state_part_in_r²SCAN_eV": -0.33, "final-state_part_in_r²SCAN_eV": -1.83}], "in_r²SCAN": {"bader_charge_without_and_with_the_hole_e": [-0.22, -1.22], "species'_gain_of_bader_electrons_with_the_hole": 0.37, "correction_for_the_hole's_images_already_included_eV": 3.49}}, {"line": "O 1s", "atom": "O5", "which_is": "O in Hhfac, bonded to H and C", "atoms_like_it_with_itself": 1, "bond_lengths_ang": {"H": [1.05], "C": [1.37]}, "hydrogen_bonds": ["donated to N, 1.52 Å from the H"], "height_over_the_clean_face's_outermost_heavy_atom_ang": 1.9, "binding_energy_eV": {"r²SCAN": 536.53, "HSE06": 536.45, "PBEsol": 536.57}, "shifts": [{"from": "free Hhfac's O bonded to H and C", "eV": {"r²SCAN": -3.91, "HSE06": -3.96, "PBEsol": -3.82}, "initial-state_part_in_r²SCAN_eV": -2.28, "final-state_part_in_r²SCAN_eV": -1.63}], "in_r²SCAN": {"bader_charge_without_and_with_the_hole_e": [-1.23, -0.72], "species'_gain_of_bader_electrons_with_the_hole": 0.34, "correction_for_the_hole's_images_already_included_eV": 3.43}}, {"line": "C 1s", "atom": "C6", "which_is": "C in Hhfac, bonded to O and 2 C", "atoms_like_it_with_itself": 1, "bond_lengths_ang": {"O": [1.26], "C": [1.41, 1.55]}, "height_over_the_clean_face's_outermost_heavy_atom_ang": 2.2, "rerun": "So r²SCAN and HSE06 were run again from r²SCAN's own ground state, which stops sooner, with less of that transfer, and those are the values here. Where a transfer is real, the first value may be the better one. PBEsol's correction for the images takes the new dipole too. At first r²SCAN gave 291.84 eV.", "doubt": "Its energy was slow to settle, probably as electrons drifted into a level that the hole pulls down. So every functional's value may include some or all of that transfer, and a measured line may be split, or lie higher. ", "binding_energy_eV": {"r²SCAN": 292.06, "HSE06": 292.35, "PBEsol": 291.92}, "shifts": [{"from": "free Hhfac's C bonded to O and 2 C (the one at 294.47 eV in r²SCAN, 1.23, 1.43 and 1.54 Å from its heavy neighbours)", "eV": {"r²SCAN": -2.41, "HSE06": -2.38, "PBEsol": -2.44}, "initial-state_part_in_r²SCAN_eV": -0.18, "final-state_part_in_r²SCAN_eV": -2.23}], "in_r²SCAN": {"bader_charge_without_and_with_the_hole_e": [0.8, -0.28], "species'_gain_of_bader_electrons_with_the_hole": 0.43, "correction_for_the_hole's_images_already_included_eV": 3.35}}, {"line": "C 1s", "atom": "C7", "which_is": "C in Hhfac, bonded to 3 F and C", "atoms_like_it_with_itself": 2, "bond_lengths_ang": {"F": [1.33, 1.34, 1.35], "C": [1.55]}, "height_over_the_clean_face's_outermost_heavy_atom_ang": 3.2, "doubt": "Its energy was slow to settle, probably as electrons drifted into a level that the hole pulls down. So every functional's value may include some or all of that transfer, and a measured line may be split, or lie higher. ", "binding_energy_eV": {"r²SCAN": 296.92, "HSE06": 297.2, "PBEsol": 296.71}, "shifts": [{"from": "free Hhfac's C bonded to 3 F and C (the one at 298.76 eV in r²SCAN, 1.32, 1.34, 1.35 and 1.54 Å from its heavy neighbours)", "eV": {"r²SCAN": -1.84, "HSE06": -1.85, "PBEsol": -1.84}, "initial-state_part_in_r²SCAN_eV": -0.49, "final-state_part_in_r²SCAN_eV": -1.35}], "in_r²SCAN": {"bader_charge_without_and_with_the_hole_e": [1.89, 0.9], "species'_gain_of_bader_electrons_with_the_hole": 0.25, "range_of_the_like_atoms'_initial-state_shifts_from_this_one_eV": [0.0, 0.12], "correction_for_the_hole's_images_already_included_eV": 3.75}}, {"line": "Ga 2p3/2", "atom": "Ga8", "which_is": "surface Ga bonded to 3 N, and to C of the species", "atoms_like_it_with_itself": 1, "bond_lengths_ang": {"N": [1.9, 1.9, 1.97], "species C": [2.13]}, "height_over_the_clean_face's_outermost_heavy_atom_ang": -0.1, "binding_energy_eV": {"r²SCAN": 1122.25, "HSE06": 1122.25, "PBEsol": 1122.13}, "shifts": [{"from": "the substrate's own line", "eV": {"r²SCAN": 0.69, "HSE06": 0.74, "PBEsol": 0.64}, "initial-state_part_in_r²SCAN_eV": 0.71, "final-state_part_in_r²SCAN_eV": -0.02}], "in_r²SCAN": {"bader_charge_without_and_with_the_hole_e": [1.54, 1.8], "correction_for_the_hole's_images_already_included_eV": 3.23}}, {"line": "N 1s", "atom": "N9", "which_is": "surface N bonded to 3 Ga, and to C of the species", "atoms_like_it_with_itself": 1, "bond_lengths_ang": {"Ga": [1.97, 1.97, 1.99], "species C": [1.53]}, "height_over_the_clean_face's_outermost_heavy_atom_ang": 0.1, "binding_energy_eV": {"r²SCAN": 402.52, "HSE06": 402.58, "PBEsol": 402.75}, "shifts": [{"from": "the substrate's own line", "eV": {"r²SCAN": 0.73, "HSE06": 0.79, "PBEsol": 0.67}, "initial-state_part_in_r²SCAN_eV": 0.42, "final-state_part_in_r²SCAN_eV": 0.31}], "in_r²SCAN": {"bader_charge_without_and_with_the_hole_e": [-1.39, -1.23], "correction_for_the_hole's_images_already_included_eV": 3.24}}, {"line": "Ga 2p3/2", "atom": "Ga10", "which_is": "surface Ga bonded to 3 N, and to O of the species", "atoms_like_it_with_itself": 1, "bond_lengths_ang": {"N": [1.86, 1.93, 1.93], "species O": [1.96]}, "height_over_the_clean_face's_outermost_heavy_atom_ang": -0.1, "binding_energy_eV": {"r²SCAN": 1122.01, "HSE06": 1122.01, "PBEsol": 1121.9}, "shifts": [{"from": "the substrate's own line", "eV": {"r²SCAN": 0.45, "HSE06": 0.49, "PBEsol": 0.41}, "initial-state_part_in_r²SCAN_eV": 0.19, "final-state_part_in_r²SCAN_eV": 0.26}], "in_r²SCAN": {"bader_charge_without_and_with_the_hole_e": [1.68, 2.01], "correction_for_the_hole's_images_already_included_eV": 3.18}}], "agreement_of_the_functionals": {"shifts_whose_sign_they_agree_on": 10, "shifts_whose_sign_they_disagree_on": 0, "their_mean_span": "0.07 eV, or 4% of the shifts' mean size"}, "clean_face's_top_atoms'_binding_energies_in_r²SCAN_eV": ["N bonded to 3 Ga, 0.0 Å deep: 400.98", "Ga bonded to 3 N, 0.3 Å deep: 1122.21", "Ga bonded to 4 N, 0.8 Å deep: 1121.22", "N bonded to 4 Ga, 0.9 Å deep: 402.21"], "structure": {"about": "In Å, with z along the outward normal. The atoms with lines are numbered, and the rest of the species and the slab's nearest atoms follow.", "cell_ang": [[10.845, 0.0, 0.0], [-4.937, 9.095, 0.0], [0.0, 0.0, 24.0]], "atoms": ["O1 0.00 0.00 0.00", "C2 -3.03 0.94 -0.23", "F3 -1.60 -2.66 1.57", "C4 -2.37 -0.42 0.20", "O5 -2.32 2.06 0.07", "C6 -1.00 -0.61 0.46", "C7 -0.63 -1.75 1.45", "Ga8 -2.49 -0.96 -1.86", "N9 -3.38 0.79 -1.71", "Ga10 0.20 0.64 -1.85", "F -0.44 -1.19 2.66", "F 0.49 -2.36 1.09", "C -4.30 1.11 0.64", "F -4.00 1.39 1.90", "F -5.04 2.16 0.16", "F -5.10 0.04 0.64", "H -3.01 -1.06 0.79", "H -1.49 2.19 -0.57", "N -0.67 2.29 -1.84", "N -3.60 -2.28 -2.66", "N -0.81 -0.75 -2.72", "N 1.96 0.75 -2.63", "Ga -2.32 2.11 -2.72", "Ga -5.15 0.57 -2.58", "Ga -10.97 -5.34 -2.00", "N -6.23 -0.75 -1.81", "N -11.97 -6.81 -2.67", "Ga 0.45 3.59 -2.60", "Ga -10.72 -2.46 -2.61", "Ga -3.90 -1.68 -4.54", "Ga -1.12 -0.18 -4.55", "Ga -13.52 -4.00 -2.58", "Ga 1.65 1.34 -4.53", "N -9.20 -5.31 -2.69", "N -11.82 -3.75 -1.79", "N -4.82 0.04 -4.47", "N -9.02 -2.27 -1.82", "N -2.06 1.52 -4.55", "Ga -5.39 -2.33 -2.05", "Ga 2.99 2.22 -2.02", "Ga -7.94 -0.95 -2.58", "Ga -8.18 -3.85 -2.05"]}, "run_times": ["the ground state of a slab in VASP, in PBEsol and then r²SCAN and then HSE06, with its answer to a field (111 atoms): 1,954 s on 16 vCPUs (Intel Xeon).", "a core hole of a slab in VASP, in PBEsol and then r²SCAN and then HSE06, 10 runs (111 atoms): 950 to 1,879 s each on 16 vCPUs (AMD EPYC, Intel Xeon).", "a core hole of a slab in VASP, in r²SCAN and then HSE06 (111 atoms): 1,811 s on 16 vCPUs (Intel Xeon)."]}